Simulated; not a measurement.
{"formula": "Pb2PtBr8", "space_group": "C2/m", "property": "relaxed structure and formation energy", "method": {"name": "r²SCAN+rVV10", "program": "dft", "known_error": "On crystals of molecules or chains in our tests, it missed measured formation enthalpies by 0.07 eV per atom and volumes by 3% on average. Its competing phases and elements may have used any of our builds. Put on one zero, their energies agreed within 0.13 meV per atom in nine of ten, but about one magnetic run in fifty ended in another state."}, "notes": ["A learned potential took the relaxation's first steps, and DFT finished it. No distortion of lower symmetry was looked for, except any that an order of spins or orbitals brings, so the crystal may be unstable against one.", "The values with spin–orbit coupling rest on a further run, with no atom moved. All the others leave it out. In our tests on four compounds of Pb, formation energies lay 0.12 eV per atom below measured enthalpies on average without the coupling, and 0.03 below with it.", "The hull is built from a list of measured and predicted phases of these elements, in the same method. Most of those were relaxed by a learned potential and then loosely by DFT, which in a few left the potential's cell as it was.", "In our tests the cohesive energies of 22 transition metals missed by 0.4 eV per atom on average, and a compound carries its elements' errors in proportion.", "Without spin–orbit coupling, which lowers free atoms of Tl, Pb, Bi and Po, the cohesive energy is too high.", "A label such as Br1 counts that element's sites, in the structure's order.", "The formation energy is relative to fcc Pb, fcc Pt and solid Br₂.", "Our list of phases has no other structure of this formula, so none was compared.", "In our tests on compounds of Rh, Ir, Pd, Pt or Au with oxygen or a halogen, the gap in r²SCAN+rVV10 was typically 30 to 50% narrower than HSE06's, which may itself be too wide."], "structure": {"cell": {"a": 13.951, "b": 6.776, "c": 7.485, "beta": 92.82}, "sites": [["Pb", "4i", 0.1368, 0, 0.545], ["Pt", "2a", 0, 0, 0], ["Br", "4i", 0.1749, 0, 0.9432], ["Br", "4i", 0.322, 0, 0.4197], ["Br", "8j", 0.0338, 0.2513, 0.2346]], "relaxed_in": "r²SCAN+rVV10", "before_relaxation": {"source": "a calculated one from the Alexandria database", "space_group": "C2/m", "cell": {"a": 15.084, "b": 6.876, "c": 7.489, "beta": 91.13}, "sites": [["Pb", "4i", 0.1365, 0, 0.5386], ["Pt", "2a", 0, 0, 0], ["Br", "4i", 0.1634, 0, 0.9412], ["Br", "4i", 0.3173, 0, 0.4383], ["Br", "8j", 0.0259, 0.2479, 0.2396]]}}, "values": {"formation_energy_eV_per_atom": -0.68, "energy_above_hull_meV_per_atom": 65, "cohesive_energy_eV_per_atom": 2.88, "band_gap_eV": 1.36, "gap_is_direct": false, "least_direct_gap_eV": 1.54, "density_g_per_cm3": 5.87, "volume_Å3_per_atom": 32.12, "magnetic_order": "none", "formation_energy_with_spin_orbit_eV_per_atom": -0.63, "band_gap_with_spin_orbit_eV": 1.31, "least_direct_gap_with_spin_orbit_eV": 1.49, "dimensions_of_bonding": 1, "is_polar": false, "nearest_neighbours_Å": {"Pt–Br": 2.47, "Pb–Br": 2.79}, "neighbours": {"Pb": "8 Br at 2.79 to 3.44 Å", "Pt": "6 Br (4 at 2.47 and 2 at 2.50 Å) [PtBr₆ octahedron, angles 87 to 93°]", "Br1": "1 Pt at 2.50 Å and 1 Pb at 3.00 Å (Pt–Br–Pb 92°)", "Br2": "3 Pb (1 at 2.79 and 2 at 3.44 Å)", "Br3": "1 Pt at 2.47 Å and 2 Pb at 3.17 and 3.42 Å"}, "shortest_distances_of_other_pairs_Å": {"Pb–Pb": 3.84, "Pb–Pt": 3.98}, "lowest_mixture_of_other_formulas": [{"formula": "PbPtBr6", "space_group": "P4_2/m", "share_of_atoms": 0.727, "formation_energy_eV_per_atom": -0.629, "structure_is_from": "our own calculations"}, {"formula": "PbBr2", "space_group": "Pnma", "share_of_atoms": 0.273, "formation_energy_eV_per_atom": -1.055, "structure_is_from": "the Materials Project"}], "energy_above_that_mixture_meV_per_atom": 65}, "notes_on_the_results": {"notes": ["Through its 8 Br, Pb shares faces with 1 Pb and 1 Pt, edges with 2 Pb and 1 Pt, and corners with 2 Pb. Through its 6 Br, Pt shares faces with 2 Pb, and edges with 2 Pb.", "The strongest bonds, judged by their lengths, form chains, and the shortest contact between those is Br–Br at 3.37 Å.", "No moments survive from a start with parallel spins.", "The band gap is indirect, from a point near k = (0.03, 0.44, 0.01) to the zone-boundary point k = (0.5, 0.5, −0.5). The least direct gap lies at a point near k = (0.05, 0.5, −0.01). Here k is in the reciprocal axes of the conventional cell."]}, "run_times": {"relaxation_and_ground_state": ["The learned potential PET-MAD, first guess at the structure, which DFT may not use (11 atoms): 17 s on 4 vCPUs (Intel Xeon).", "r²SCAN+rVV10 single point, 2 runs (11 atoms): 13 s (18 k-points) and 29 s (36 k-points, spin-polarised) on 4 vCPUs (Intel Xeon).", "r²SCAN+rVV10 relaxation, 3 runs (11 atoms): from 8 s (120 k-points, 2 steps) to 13 s (36 k-points, 2 steps) on 16 vCPUs (Intel Xeon), summing to 33 s.", "r²SCAN+rVV10 single point with band energies, 2 runs (11 atoms, 36 k-points): 7 s (bands at 30 k-points) and 8 s (bands at 66 k-points) on 16 vCPUs (Intel Xeon).", "r²SCAN+rVV10 single point with band energies (11 atoms, 36 k-points, bands at 15 k-points): 16 s on 4 vCPUs (Intel Xeon).", "r²SCAN+rVV10+SOC single point with band energies (11 atoms, 18 k-points, bands at 12 k-points): 11 s on 16 vCPUs (Intel Xeon).", "Together these used 21 vCPU-minutes."]}}